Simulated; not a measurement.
{"formula": "Pd3CuGa4", "space_group": "R3", "property": "Bader charges", "method": {"name": "r²SCAN, with Bader's analysis of the density", "program": "our DFT code", "known_error": "In our tests on over 100 crystals, our DFT code's and VASP's mean charges of an element differed by 0.01 e in the median, and by about 0.3 e at most, in perchlorates, where our DFT code's match a calculation with all the electrons."}, "notes": ["A Bader charge is not an oxidation state: in a salt it's usually smaller, and in an alloy it also counts how the atoms share the space.", "Our own script averages the atoms' charges, and gives any maximum of the density on a bond between two like atoms of a non-metal or metalloid to those atoms.", "Electrons between the atoms, as in an electride, count as an atom's unless the density has a maximum there."], "values": {"mean_charges_e": {"Pd": -0.6, "Cu": -0.07, "Ga": 0.46}, "mean_basin_volumes_Å3": {"Pd": 17.1, "Cu": 13.0, "Ga": 12.9}}, "structure": {"cell": {"a": 6.896, "c": 8.434}, "sites": [["Pd", "9b", 0.0229, 0.7565, 0], ["Cu", "3a", 0, 0, 0.525], ["Ga", "3a", 0, 0, 0.2255], ["Ga", "9b", 0.101, 0.3929, 0.4349]], "relaxed_in": "r²SCAN", "starting_structure": "a calculated one, made by putting other elements into a structure from the Materials Project or the Crystallography Open Database and relaxing it with the learned potential PET-OMat"}, "ground_state": {"method": "r²SCAN", "program": "our DFT code", "energy_above_hull_meV_per_atom": 6, "magnetic_order": "none"}, "run_times": {"this_property": ["Our DFT code, r²SCAN single point with Bader charges (8 atoms, 686 k-points): 49 s on 4 vCPUs (AMD EPYC)."]}}